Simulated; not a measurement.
{"formula": "La3BiTe6", "space_group": "Cmc2_1", "property": "band gap", "method": {"name": "HSE06, without phonons or spin–orbit coupling, but for the values that name the coupling", "program": "dft", "known_error": "In our tests on 56 compounds of Tl, Pb or Bi, HSE06 without spin–orbit coupling missed the measured gap by 0.5 eV on average, and was usually too wide."}, "notes": ["The change that spin–orbit coupling makes to the gap is from HSE06 made self-consistent with it.", "In our tests on 16 gaps under 4 eV, HSE06 with the coupling was 0.2 eV narrower than measured on average, and it can be 1 eV narrower in an ionic crystal.", "Coordinates of k are in the reciprocal axes of the conventional cell.", "The remaining notes are on the crystal's structure and ground state.", "The ground state's band edges weren't searched for again with spin–orbit coupling, so its gap with that may be too wide. The ground state's two gaps alone don't show whether spin–orbit coupling has inverted the bands."], "caution": "Some of these results are doubtful; see the notes after them.", "values": {"band_gap_eV": 1.07, "gap_type": "indirect", "valence_top_at": "Γ", "conduction_bottom_at": "zone-boundary point k = (0, 1, 0)", "least_direct_gap_eV": 1.11, "least_direct_gap_at": "zone-boundary point k = (0, 1, 0)", "band_gap_with_spin_orbit_eV": 0.74, "least_direct_gap_with_spin_orbit_eV": 0.86}, "structure": {"cell": {"a": 12.348, "b": 15.447, "c": 7.78}, "sites": [["La", "4a", 0, 0.094, 0], ["La", "8b", 0.182, 0.4009, 0.1134], ["Bi", "4a", 0, 0.3233, 0.6282], ["Te", "4a", 0, 0.2648, 0.2577], ["Te", "4a", 0, 0.4946, 0.8697], ["Te", "8b", 0.1655, 0.0367, 0.3034], ["Te", "8b", 0.1703, 0.2362, 0.8277]], "relaxed_in": "r²SCAN+rVV10", "starting_structure": "a calculated one from the Alexandria database"}, "ground_state": {"method": "r²SCAN+rVV10", "program": "dft", "energy_above_hull_meV_per_atom": 87, "band_gap_eV": 0.81, "band_gap_with_spin_orbit_eV": 0.52, "magnetic_order": "none"}, "notes_on_the_results": {"notes": ["In so narrow a gap the coupling may have inverted the bands, which this calculation doesn't check."]}, "run_times": {"this_property": ["HSE06 single point with band energies, 3 runs (20 atoms): from 44 s (16 k-points, bands at 1 k-point) to 89 s (3×3×3 k-mesh, bands at 6 k-points) on 32 vCPUs (Intel Xeon), summing to 3.0 min.", "HSE06+SOC single point with band energies (20 atoms, 3×3×3 k-mesh, bands at 1 k-point): 7.7 min on 32 vCPUs (Intel Xeon).", "Together these used 5.7 vCPU-hours."]}}